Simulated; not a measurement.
{"formula": "K2RuBr2Cl4", "space_group": "Fmmm", "property": "relaxed structure and formation energy", "method": {"name": "r²SCAN+rVV10", "program": "dft"}, "notes": ["A learned potential took the relaxation's first steps, and DFT finished it. No distortion of lower symmetry was looked for, except any that an order of spins or orbitals brings, so the crystal may be unstable against one.", "The hull is built from a list of measured and predicted phases of these elements, in the same method. Most of those were relaxed by a learned potential and then loosely by DFT, which in a few left the potential's cell as it was.", "In our tests the cohesive energies of 22 transition metals missed by 0.4 eV per atom on average, and a compound carries its elements' errors in proportion.", "A label such as Cl1 counts that element's sites, in the structure's order.", "The formation energy is relative to bcc K, hcp Ru, solid Br₂ and Cl₂ molecules.", "Our list of phases has no other structure of this formula, so none was compared.", "Its gap is called direct or indirect in the zone of the magnetic cell, which is twice as large as the crystal's primitive cell and folds its bands.", "Without a U, the gap in r²SCAN+rVV10 of a compound with moments on an open d shell can be several times too narrow.", "The calculation leaves out spin–orbit coupling, which is strong on Ru, and can change or remove the moments, and with them the order and any gap.", "r²SCAN+rVV10 can choose the wrong magnetic order, or give one to a crystal that really has none."], "structure": {"cell": {"a": 9.283, "b": 10.111, "c": 10.182}, "sites": [["K", "8f", 0.25, 0.25, 0.25], ["Ru", "4a", 0, 0, 0], ["Br", "8i", 0, 0, 0.2454], ["Cl", "8g", 0.2472, 0, 0], ["Cl", "8h", 0, 0.2331, 0]], "relaxed_in": "r²SCAN+rVV10", "before_relaxation": {"source": "a calculated one from the Alexandria database", "space_group": "I4/mmm", "cell": {"a": 7.158, "c": 10.195}, "sites": [["K", "4d", 0, 0.5, 0.25], ["Ru", "2a", 0, 0, 0], ["Br", "4e", 0, 0, 0.2462], ["Cl", "8h", 0.232, 0.232, 0]]}}, "values": {"formation_energy_eV_per_atom": -1.4, "energy_above_hull_meV_per_atom": 3, "cohesive_energy_eV_per_atom": 3.26, "band_gap_eV": 0.32, "gap_is_direct": false, "least_direct_gap_eV": 0.4, "density_g_per_cm3": 3.34, "volume_Å3_per_atom": 26.55, "magnetic_order": "antiferromagnetic", "kind_of_order_is_decided_in_this_method": true, "net_moment_μB_per_formula_unit": 0.0, "dimensions_of_bonding": 3, "is_polar": false, "nearest_neighbours_Å": {"Ru–Cl": 2.29, "Ru–Br": 2.5, "K–Br": 3.43}, "neighbours": {"K": "4 Br at 3.43 Å and 8 Cl (4 at 3.45 and 4 at 3.59 Å) [KBr₄Cl₈ cuboctahedron]", "Ru": "4 Cl (2 at 2.29 and 2 at 2.36 Å) and 2 Br at 2.50 Å [RuCl₄Br₂ octahedron]", "Br": "1 Ru at 2.50 Å and 4 K at 3.43 Å", "Cl1": "1 Ru at 2.29 Å and 4 K at 3.59 Å", "Cl2": "1 Ru at 2.36 Å and 4 K at 3.45 Å"}, "lowest_mixture_of_other_formulas": [{"formula": "K2RuCl6", "space_group": "I4/mmm", "share_of_atoms": 0.667, "formation_energy_eV_per_atom": -1.542, "structure_is_from": "the Materials Project"}, {"formula": "K2RuBr6", "space_group": "I4/mmm", "share_of_atoms": 0.333, "formation_energy_eV_per_atom": -1.124, "structure_is_by_analogy": true}], "energy_above_that_mixture_meV_per_atom": 3}, "notes_on_the_results": {"notes": ["The crystal's relaxation began in space group I4/mmm with 9 atoms in the primitive cell, and didn't keep that symmetry."], "on_the_method": {"known_error": "On compounds with a large volume per atom in our tests, it missed measured formation enthalpies by 0.06 eV per atom and volumes by 1.7% on average. Its competing phases and elements may have used any of our builds. Put on one zero, their energies agreed within 0.13 meV per atom in nine of ten, but about one magnetic run in fifty ended in another state."}}, "run_times": {"relaxation_and_ground_state": ["The learned potential PET-MAD, first guess at the structure, which DFT may not use (9 atoms): 10 s on 4 vCPUs (AMD EPYC).", "r²SCAN+rVV10 single point, 8 runs: from 5 s (9 atoms, 75 k-points, light settings) to 22 s (18 atoms, 36 k-points, spin-polarised, light settings) on 4 vCPUs (Intel Xeon), summing to 87 s.", "r²SCAN+rVV10 single point, 9 runs (spin-polarised): from 10 s (18 atoms, 54 k-points, light settings) to 35 s (18 atoms, 192 k-points) on 16 vCPUs, summing to 3.2 min.", "r²SCAN+rVV10 relaxation (9 atoms, 192 k-points, spin-polarised, 6 steps): 92 s on 16 vCPUs (Intel Xeon).", "r²SCAN+rVV10 single point (9 atoms, 128 k-points, spin-polarised, light settings): 30 s on 4 vCPUs (Intel Xeon).", "r²SCAN+rVV10 single point (9 atoms, 7×7×7 k-mesh, spin-polarised): 18 s on 16 vCPUs (Intel Xeon).", "r²SCAN+rVV10 relaxation, 5 runs (spin-polarised): from 12 s (18 atoms, 36 k-points, 6 steps) to 33 s (18 atoms, 50 k-points, 8 steps) on 16 vCPUs, summing to 1.9 min.", "r²SCAN+rVV10 single point with band energies, 2 runs (18 atoms, 128 k-points, spin-polarised): 19 s (bands at 55 k-points) and 41 s (bands at 13 k-points) on 16 vCPUs.", "Together these used 2.2 vCPU-hours."]}}